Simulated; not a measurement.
{"film": "amorphous In–Ga–Zn oxide (In:Ga:Zn = 5:1:3)", "defect": "one added H", "method": "Plane-wave PAW DFT in VASP 6.6.1, with the potentials In_d, Ga_d_GW, Zn, O and H, at 450 eV, in a periodic amorphous cell of about 72 metal atoms, made self-consistent at the one k-point (¼, ¼, ¼). Each run begins with a rough one in PBEsol, which in a charged cell gives a BRMIX warning, as it starts from neutral atoms. Every run is a single point at a structure that r²SCAN relaxed in our DFT code, in a cell that a learned potential had quenched. A defect's structure is a minimum from a search about one site. It needn't be the lowest there, nor its charge the stable one. The cell has one defect for about 100 O, and a uniform background cancels any charge. Its O are matched to the perfect film's by the least movement, which also names any vacant site, and a distance from the defect is from the nearest of that site and its H. r²SCAN and LAK are meta-GGAs, and HSE06 is a screened hybrid. A shift is a core electron's binding energy, as XPS sees it, less its element's mean in the perfect cell. An initial-state shift has no hole, and is that of the depth of r²SCAN's 1s level, for the metals too. A shift with the hole comes from the cost in total energy of taking an electron from one atom's O 1s, In 3d, Ga 2p or Zn 2p shell and out of the cell, while the valence electrons relax, without spin, and the atoms and the other core electrons are held. That cost less the 1s level's depth is set against its mean over eight O, or two atoms of that metal, drawn at random from the perfect cell, and the difference is added to the initial-state shift. A defect's cell is aligned with the perfect one on the levels of the half of the atoms that lie furthest from the defect. The atoms described are any hydroxyl's O, the nearest metal to any H on metal and, where electrons are trapped, the nearby metal or pair of metals whose spheres gain most s electrons in r²SCAN. Beside an H, those must also match the metals that hold the electrons in our DFT code. If that leaves no O or no metal, the most changed one is added, which is that within 4 Å whose 1s level the defect moves most, up or down. In, Ga and Zn count as bonded to O within 2.65, 2.35 and 2.5 Å, and to H within 2.45, 2.2 and 2.25, and H to O within 1.3.", "film's_making": "The film is modelled by 6 cubic, periodic and stoichiometric cells of 168 atoms, with no surface and no hydrogen of their own. A learned potential cooled each from a melt, at 10 K/ps from 1,900 to 700 K, at no pressure. 2 more of this film's cells were dropped for beginning to crystallise. r²SCAN relaxed the cells to zero pressure, though a cube keeps a shear stress of about 1 GPa, and aged them: it put a vacancy (neutral, and +2) or a proton at each O, or a hydride beside each metal atom, relaxed, undid that and relaxed again, and kept any form that was over 0.04 eV lower with no O–O or metal–metal bond. A wider search can still find lower ones. A sputtered or ALD film isn't made so, and its structure may differ.", "known_errors": "An initial-state shift can have the wrong sign beside a defect: in our first 450 or so defects, r²SCAN's hole added 0.4 to 1.0 eV at a hydroxyl, and took 0.3 to 1.0 eV from a metal with trapped electrons, 0.2 ± 0.1 from a hydride's metal and 0.1 ± 0.2 from an O beside a vacancy. Beside a charged defect that was alone, with no free carriers, the shifts would be roughly 0.2 eV higher for each positive charge and lower for each negative one, which can be 100% of them, and that isn't added. The few drawn atoms leave the zero of the shifts with a hole unsure by about 0.04 eV, or 8% of a shift of 0.5 eV. In five defects' cells, a cutoff of 600 eV or four k-points moved r²SCAN's shifts by at most 0.01 eV, or 2% of their mean size. Between gases, such shifts were within about 5% of those of PySCF with all electrons, though each metal had only two or three gases. No larger cell was tried, and no second code has repeated a film.", "lab_check": "Against hydroxyls' measured O 1s shifts in eight crystalline hydroxides and oxyhydroxides, r²SCAN's were 14% (0.16 eV) off on average, mostly too small, which passes our bar of 25%. LAK's and HSE06's were 12% off. In amorphous InGaZnO₄, ZnGa₂O₄ and ZnAl₂O₄, seven separations of O 1s from a metal's line, less the same in that metal's own oxide, were 92% (0.23 eV) off in r²SCAN, which misses that bar, though the sources themselves scatter by 0.1 to 0.3 eV. The shifts of metal–metal bonds in GaSe and InSe had the right sign and were 33% too small, but are too few for a test. No shift at a vacancy or a hydride was checked.", "series": "XPS shifts: added H atoms in amorphous In–Ga–Zn oxide (In:Ga:Zn = 5:1:3)", "cell": {"name": "cell 4, site 115", "atoms_with_no_defect": "In40 Ga8 Zn24 O96", "side_Å": 13.02, "film's_density_g/cm³": 6.31}, "charge": "+1", "hydrogen_is": "a hydroxyl", "atoms_within_4_Å_of_the_defect_or_described_below,_by_their_numbers_in_this_cell,_xyz_in_Å": "H 168: 0.00 0.00 0.00; O 115: 0.39 0.36 -0.84; O 105: -0.69 -0.80 1.38; O 164: -1.40 -1.47 -1.22; Zn 52: 0.93 2.16 -0.28; In 17: 0.74 -1.58 -1.81; O 90: -2.33 1.36 0.10; In 27: -2.03 0.47 -1.85; In 38: -1.23 -2.74 0.53; In 36: -1.94 0.55 2.30; O 120: 0.93 2.49 1.64; In 10: 0.50 -1.45 3.00; O 116: 0.62 -3.37 -0.37; O 112: 2.29 -0.39 2.55; Ga 42: 1.60 1.27 2.89; O 138: 2.78 -2.00 -1.31; O 76: -0.25 3.47 -1.22; O 99: 2.72 2.28 -1.01; O 165: 0.05 0.60 3.67; Zn 67: 2.64 1.04 -2.46; O 122: 1.72 -0.49 -3.42; O 153: -1.02 1.26 -3.57", "atoms": [{"line": "O 1s of atom 115", "is": "a hydroxyl's O", "neighbours_(and_how_many_O_each_metal_has)": "Zn at 1.96 Å (4 O), In at 2.20 Å (6 O), In at 2.63 Å (6 O); H at 0.997 Å", "from_the_defect_Å": 1.0, "in_the_perfect_film": "Zn at 1.91 Å (4 O), In at 2.10 Å (5 O), Zn at 2.19 Å (5 O), In at 2.34 Å (6 O)", "moved_from_there_Å": 0.65, "initial-state_shift_in_r²SCAN_eV": 0.33, "of_which_the_change_from_the_perfect_film_eV": 0.95, "shift_with_the_hole_eV": {"r²SCAN": 0.95, "LAK": 1.06, "HSE06": 0.94}}, {"line": "Zn 2p of atom 67", "is": "the most changed metal within 4 Å", "neighbours": "O at 1.91, 1.98, 2.02 and 2.04 Å; nearest metal Zn at 2.99 Å", "from_the_defect_Å": 3.75, "in_the_perfect_film": "O at 1.95, 2.05, 2.05, 2.12 and 2.19 Å; nearest metal Zn at 2.82 Å", "moved_from_there_Å": 0.26, "initial-state_shift_in_r²SCAN_eV": 0.14, "of_which_the_change_from_the_perfect_film_eV": 0.44, "shift_with_the_hole_eV": {"r²SCAN": 0.18, "LAK": 0.2, "HSE06": 0.15}}], "other_atoms_within_4_Å": {"columns": "the atom (and its neighbours), its distance from the defect in Å, its initial-state shift in r²SCAN, and the change in that from the perfect film, in eV", "rows": ["O 105 (In3) 1.74 -0.24 0.29", "O 164 (In4) 2.37 -0.27 -0.08", "Zn 52 (4 O) 2.37 -0.27 0.13", "In 17 (6 O, was 5 O) 2.52 0.14 0.04", "O 90 (In3Zn) 2.69 -0.06 0.05", "In 27 (6 O) 2.79 0.14 0.03", "In 38 (6 O) 3.05 0.03 0.07", "In 36 (6 O) 3.06 0.16 0.11", "O 120 (InGaZn2) 3.12 0.48 -0.02", "In 10 (5 O) 3.37 -0.02 0.10", "O 116 (In4) 3.45 -0.11 0.05", "O 112 (In2Ga) 3.45 0.06 0.05", "Ga 42 (4 O) 3.54 0.19 0.03", "O 138 (In2Ga) 3.67 -0.14 -0.30", "O 76 (InZn3) 3.68 0.36 0.22", "O 99 (GaZn2) 3.69 -0.26 0.37", "O 165 (In3Ga) 3.72 0.10 0.07", "O 122 (In2Zn2) 3.86 0.28 0.33", "O 153 (In3Zn) 3.92 -0.15 0.22"]}, "initial-state_shifts_in_r²SCAN_of_the_cell's_95_O_other_than_a_hydroxyl's": {"mean_change_from_the_perfect_film_of_the_12_within_4_Å_eV": 0.1, "greatest_eV": {"here": 0.92, "at_the_same_sites_in_the_perfect_film": 0.92}, "number_over_+0.8_eV": {"here": 1, "at_the_same_sites_in_the_perfect_film": 1}}, "rough_addition_to_the_shifts_beside_the_defect_if_it_were_alone,_with_no_background_or_free_carriers,_as_a_point_charge_in_the_film's_calculated_static_permittivity_eV": 0.18, "mean_seconds_for_one_hole_on_16_vCPUs,_with_the_last_two_starting_from_r²SCAN's_orbitals": {"the start in PBEsol": 312, "r²SCAN": 414, "LAK": 565, "HSE06": 2593}, "run_times": ["r²SCAN ground state, with core levels and field gradients, in VASP, 2 runs (168 to 169 atoms): 646 to 940 s each on 16 vCPUs (AMD EPYC).", "single points with a core hole in r²SCAN, then LAK, then HSE06, in VASP, 2 runs (169 atoms): 3,855 to 3,917 s each on 16 vCPUs (AMD EPYC).", "LAK ground state, with core levels and field gradients, in VASP (169 atoms): 720 s on 16 vCPUs (Intel Xeon).", "HSE06 ground state, with core levels and field gradients, in VASP (169 atoms): 3,745 s on 16 vCPUs (AMD EPYC)."]}